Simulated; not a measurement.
{"material": "MoSi₂ on AlP(001)", "family": "semiconductors under one contact", "design": {"semiconductor": "AlP", "face": "(001)", "contact": "MoSi2"}, "name": "MoSi₂ on AlP(001)", "semiconductor": "AlP", "semiconductor_face": "(001)", "contact": "MoSi2", "contact_structure": "MoSi₂ type", "contact_space_group": "I4/mmm", "spin": "none, so any magnetic order is left out", "terminating_element": null, "segregated_element": null, "method": "Periodic cells of alternating semiconductor and contact, each with two interfaces and its own orientation of the contact, which takes the strain. The learned potential PET-MAD chose each cell's endings and arrangement. Our DFT code then relaxed all but the semiconductor's middle in r²SCAN (PAW, 480 eV). A barrier joins r²SCAN's Fermi level to the bulk's HSE06 band edges through the electrostatic potential in that middle, with spin–orbit coupling in the valence edge. It and the interface energy are means of the cell's two interfaces. The interface energy is against the bulk semiconductor and the strained contact, whose strain energy is the learned potential's, at the chemical potentials given, which are in the middle of any range that is left free, and against the pure element for any added atoms. That with no reservoir has each cell at the potentials that favour it least, of those that the two crystals allow. A relaxation has settled once its forces are under 0.12 eV/Å and the next step promises under 0.03 eV, or once they are under 0.35 eV/Å and two steps have gained under 0.03 eV.", "check_against_measurements": {"summary": "The calculated electron barriers were compared with 84 published values, for cleanly laid metals and a few silicides on 16 semiconductors, and their difference between two semiconductors under one contact was 0.42 eV off (root mean square), or 0.38 eV without two partly finished cases. Diamond, SiC, GaN and ZnO were then set aside, as their barriers had been 0.6 to 1.2 eV off in separate checks of changing the contact, and on the other eleven it was 0.30 eV off, against 0.58 eV for predicting none, with barriers that were 0.16 eV too low on average, and nearly 0.4 eV on ZnS, ZnTe and CdTe. The difference between two contacts on one III–V crystal was worse than predicting none, and so was that between two nitrides or other such compounds on Si or Ge. On Ge, counting a later comparison, six of the seven contacts that were calculated under 0.35 eV measure 0.49 to 0.60. The ordered alloys, InAs, GaSb, AlSb, AlP, BP, BAs, BeTe, CdSe, the polar faces of CdS, compound contacts on any of these but Si and Ge, hole barriers, interface energies and the effect of changing the face are unchecked.", "properties": {"electron barrier": {"bar": "missed, with an error in a change of 0.42 eV, against a bar of 0.40 and 1.50 for predicting no change, once two partly finished cases are counted", "least_change_taken_as_resolved": "0.45 eV"}}, "failed": {"a barrier's change between two contacts on one III–V crystal": "an error in a change of 0.22 eV, against a bar of 0.40 and 0.17 for predicting no change", "a barrier's change between two nitrides or other such compounds on Si or Ge": "an error in a change of 0.36 eV, against a bar of 0.40 and 0.26 for predicting no change"}}, "notes": ["every interface is clean and at 0 K; the search lets the outer 3 to 4 Å of each crystal mix, which for a reactive metal can take up most or all of the contact, as that may be only 11 Å thick", "the search is short and can miss the lowest arrangement, and the barriers have no image lowering or band bending", "the k-mesh is shifted to leave out the zone's centre, so states at a band's very edge aren't sampled; a negative barrier means that the Fermi level lies in the band, and its size is rough", "VASP supplied the band edges' small steps from the k-mesh to the true extrema, and the spin–orbit shift"], "electron_barrier_eV": 0.73, "hole_barrier_eV": 1.52, "hse06_band_gap_eV": 2.26, "interface_energy_J_per_m2": 1.98, "interface_energy_with_no_reservoir_J_per_m2": 1.98, "values_are": "means over the cells", "cells_without_a_result": 0, "barrier_standard_error_eV": 0.1, "barrier_standard_error_is": "from the 0.14 eV by which such a contact's cells usually scatter", "chemical_potentials_against_the_elements_eV": {"Al": -0.75, "P": -0.75, "Mo": -0.71, "Si": -0.35}, "cells": [{"contact_face": "(110)", "contact_strains_percent": [2.5, -1.0], "area_angstrom2": 89.8, "formula": "Al48Mo30P48Si60", "electron_barrier_eV": 0.65, "hole_barrier_eV": 1.61, "interface_energy_J_per_m2": 2.02, "rough_electron_barriers_at_the_semiconductors_upper_and_lower_faces_from_the_field_in_its_middle_eV": [0.76, 0.54], "k_mesh": [4, 2, 1], "largest_force_eV_per_angstrom": 0.096, "relaxation_settled": true, "thickest_mixed_layer_angstrom": 0.0, "contact_atoms": 90, "contact_atoms_over_3.6_angstrom_from_the_semiconductors": 60, "structure_from_the_learned_potential": {"lattice_angstrom": [[-7.738, 0.0, 0.0], [-3.869, -11.608, 0.0], [-0.14, 3.539, 36.237]], "species": ["Si", "Si", "Si", "Si", "Si", "Si", "Mo", "Mo", "Mo", "Si", "Si", "Si", "Si", "Mo", "Mo", "Si", "Si", "Mo", "Mo", "Si", "Si", "Si", "Si", "Mo", "Mo", "Mo", "Si", "Si", "Si", "Si", "P", "P", "P", "P", "P", "P", "Al", "Al", "Al", "Al", "Al", "Al", "P", "P", "P", "P", "P", "P", "Al", "Al", "Al", "Al", "Al", "Al", "P", "P", "P", "P", "P", "P", "Al", "Al", "Al", "Al", "Al", "Al", "P", "P", "P", "P", "P", "P", "Al", "Al", "Al", "Al", "Al", "Al", "P", "P", "P", "P", "P", "P", "Al", "Al", "Al", "Al", "Al", "Al", "P", "P", "P", "P", "P", "P", "Al", "Al", "Al", "Al", "Al", "Al", "P", "P", "P", "P", "P", "P", "Al", "Al", "Al", "Al", "Al", "Al", "P", "P", "P", "P", "P", "P", "Al", "Al", "Al", "Al", "Al", "Al", "Si", "Si", "Si", "Mo", "Si", "Si", "Si", "Si", "Si", "Si", "Si", "Mo", "Mo", "Mo", "Mo", "Mo", "Mo", "Mo", "Mo", "Mo", "Si", "Si", "Si", "Si", "Si", "Si", "Si", "Si", "Si", "Si", "Mo", "Mo", "Mo", "Mo", "Mo", "Si", "Si", "Si", "Si", "Si", "Si", "Si", "Si", "Si", "Si", "Mo", "Mo", "Mo", "Mo", "Mo", "Si", "Si", "Si", "Si", "Si", "Si", "Si", "Si", "Si", "Si"], "cartesian_positions_angstrom": [[-6.314, -6.182, -14.641], [-8.865, -6.187, -14.635], [-1.126, -1.543, -14.639], [-6.313, -1.548, -14.644], [-4.978, -3.865, -14.606], [-2.464, -3.864, -14.615], [-7.591, -3.867, -14.646], [-3.722, -6.175, -14.604], [-3.722, -1.558, -14.606], [-4.978, -8.516, -14.541], [-8.849, -10.823, -14.538], [-6.304, -10.819, -14.517], [-10.173, -8.517, -14.518], [-3.724, -10.828, -14.524], [-7.594, -8.516, -14.523], [-6.284, -3.867, -12.458], [-8.904, -3.866, -12.465], [-7.594, -6.088, -12.428], [-7.593, -1.649, -12.431], [-2.386, -6.176, -12.435], [-2.384, -1.558, -12.44], [-5.068, -1.557, -12.428], [-5.069, -6.175, -12.426], [-3.72, -3.866, -12.317], [-3.714, -8.398, -12.316], [-7.583, -10.947, -12.313], [-6.291, -8.453, -12.344], [-10.165, -10.894, -12.336], [-4.964, -10.952, -12.079], [-8.826, -8.388, -12.074], [-3.795, -2.018, -10.459], [-3.793, -5.704, -10.454], [-3.999, -9.759, -10.284], [-7.87, -9.587, -10.28], [-7.677, -5.095, -10.149], [-7.678, -2.644, -10.153], [-5.908, -9.588, -8.92], [-5.733, -5.694, -8.908], [-9.779, -9.758, -8.918], [-5.737, -2.042, -8.909], [-1.895, -5.722, -8.906], [-1.894, -2.014, -8.909], [-9.695, -7.738, -7.611], [-1.956, 0.002, -7.611], [-5.816, -7.663, -7.563], [-5.815, -0.074, -7.561], [-1.972, -3.867, -7.451], [-5.696, -3.867, -7.433], [-7.762, -7.728, -6.18], [-7.712, -3.869, -6.146], [-3.87, -7.723, -6.177], [-3.835, -3.869, -6.063], [-3.869, -0.015, -6.177], [-0.024, -0.01, -6.18], [-7.738, -5.804, -4.788], [-7.738, -1.935, -4.788], [-3.869, -5.804, -4.788], [-3.869, -1.935, -4.788], [-7.738, -9.673, -4.788], [-3.869, -9.673, -4.788], [-5.804, -9.673, -3.42], [-5.804, -5.804, -3.42], [-9.673, -9.673, -3.42], [-1.935, -5.804, -3.42], [-1.935, -1.935, -3.42], [-5.804, -1.935, -3.42], [-5.804, -7.738, -2.052], [-5.804, -3.869, -2.052], [-9.673, -7.738, -2.052], [-1.935, -3.869, -2.052], [-1.935, 0.0, -2.052], [-5.804, 0.0, -2.052], [-3.869, -11.608, -0.684], [-3.869, -7.738, -0.684], [-7.738, -11.608, -0.684], [-7.738, -7.738, -0.684], [-7.738, -3.869, -0.684], [-3.869, -3.869, -0.684], [-3.869, -9.673, 0.684], [-3.869, -5.804, 0.684], [-7.738, -9.673, 0.684], [-7.738, -5.804, 0.684], [-7.738, -1.935, 0.684], [-3.869, -1.935, 0.684], [-5.804, -1.935, 2.052], [-9.673, -9.673, 2.052], [-1.935, -1.935, 2.052], [-5.804, -9.673, 2.052], [-5.804, -5.804, 2.052], [-1.935, -5.804, 2.052], [-9.673, -11.608, 3.42], [-9.673, -7.738, 3.42], [-5.804, -11.608, 3.42], [-5.804, -7.738, 3.42], [-5.804, -3.869, 3.42], [-1.935, -3.869, 3.42], [-3.869, -3.869, 4.788], [-7.738, -11.608, 4.788], [-7.738, -3.869, 4.788], [-3.869, -11.608, 4.788], [-3.869, -7.738, 4.788], [-7.738, -7.738, 4.788], [-3.869, -1.936, 6.162], [-7.738, -9.673, 6.15], [-7.738, -1.927, 6.178], [-3.87, -9.674, 6.159], [-3.87, -5.813, 6.175], [-7.739, -5.803, 6.162], [-5.805, -9.674, 7.514], [-9.672, -9.674, 7.513], [-5.812, -5.813, 7.536], [-5.794, -1.926, 7.538], [-9.666, -5.814, 7.535], [-1.944, -1.928, 7.538], [-5.804, -3.87, 8.911], [-1.94, -3.873, 8.911], [-9.64, -7.757, 8.919], [-5.841, -7.756, 8.919], [-9.634, -11.59, 8.921], [-5.846, -11.592, 8.921], [-7.74, -0.059, 10.237], [-3.871, -7.645, 10.244], [-7.742, -4.132, 10.285], [-3.872, -3.6, 10.297], [-7.74, -8.156, 10.344], [-7.74, -11.23, 10.372], [-5.122, -9.612, 12.552], [-10.343, -9.613, 12.559], [-1.262, -2.633, 12.571], [-7.734, -9.62, 12.572], [-5.137, -4.987, 12.584], [-2.589, -4.987, 12.588], [-6.464, -2.636, 12.58], [-9.028, -7.259, 12.613], [-6.437, -7.262, 12.616], [-5.169, -0.355, 12.625], [-2.558, -0.353, 12.625], [-3.864, -2.639, 12.66], [-7.734, -4.975, 12.678], [-3.864, -7.288, 12.716], [-7.734, -0.33, 12.716], [-7.733, -7.302, 14.869], [-3.864, -0.322, 14.861], [-3.864, -9.612, 14.868], [-3.864, -4.96, 14.878], [-7.733, -2.661, 14.873], [-6.455, -9.611, 14.816], [-9.01, -9.611, 14.816], [-2.581, -2.656, 14.842], [-5.145, -2.656, 14.842], [-6.451, -4.965, 14.859], [-9.014, -4.965, 14.858], [-2.578, -7.293, 14.878], [-5.148, -7.294, 14.878], [-6.448, -0.323, 14.872], [-1.279, -0.324, 14.871], [-7.732, -9.61, 17.125], [-3.864, -7.291, 17.153], [-7.733, -4.976, 17.15], [-3.863, -2.653, 17.132], [-7.732, -0.329, 17.133], [-5.143, -9.608, 17.107], [-9.009, -7.288, 17.136], [-5.142, -4.974, 17.135], [-1.273, -2.652, 17.112], [-5.138, -0.326, 17.112], [-10.321, -9.607, 17.107], [-6.456, -7.288, 17.135], [-2.585, -4.973, 17.133], [-6.453, -2.652, 17.113], [-2.587, -0.325, 17.113], [-3.862, -0.329, 19.371], [-3.863, -9.605, 19.377], [-7.732, -7.286, 19.418], [-3.863, -4.978, 19.417], [-7.733, -2.658, 19.379], [-1.273, -0.326, 19.363], [-9.004, -9.604, 19.364], [-5.14, -7.288, 19.413], [-9.009, -4.974, 19.412], [-5.135, -2.658, 19.368], [-6.45, -0.325, 19.364], [-6.458, -9.604, 19.365], [-2.587, -7.286, 19.418], [-6.457, -4.974, 19.417], [-2.588, -2.656, 19.369]]}, "structure_relaxed_in_r2scan": {"lattice_angstrom": [[-7.738, 0.0, 0.0], [-3.869, -11.608, 0.0], [-0.101, 3.534, 36.18]], "species": ["Si", "Si", "Si", "Si", "Si", "Si", "Mo", "Mo", "Mo", "Si", "Si", "Si", "Si", "Mo", "Mo", "Si", "Si", "Mo", "Mo", "Si", "Si", "Si", "Si", "Mo", "Mo", "Mo", "Si", "Si", "Si", "Si", "P", "P", "P", "P", "P", "P", "Al", "Al", "Al", "Al", "Al", "Al", "P", "P", "P", "P", "P", "P", "Al", "Al", "Al", "Al", "Al", "Al", "P", "P", "P", "P", "P", "P", "Al", "Al", "Al", "Al", "Al", "Al", "P", "P", "P", "P", "P", "P", "Al", "Al", "Al", "Al", "Al", "Al", "P", "P", "P", "P", "P", "P", "Al", "Al", "Al", "Al", "Al", "Al", "P", "P", "P", "P", "P", "P", "Al", "Al", "Al", "Al", "Al", "Al", "P", "P", "P", "P", "P", "P", "Al", "Al", "Al", "Al", "Al", "Al", "P", "P", "P", "P", "P", "P", "Al", "Al", "Al", "Al", "Al", "Al", "Si", "Si", "Si", "Mo", "Si", "Si", "Si", "Si", "Si", "Si", "Si", "Mo", "Mo", "Mo", "Mo", "Mo", "Mo", "Mo", "Mo", "Mo", "Si", "Si", "Si", "Si", "Si", "Si", "Si", "Si", "Si", "Si", "Mo", "Mo", "Mo", "Mo", "Mo", "Si", "Si", "Si", "Si", "Si", "Si", "Si", "Si", "Si", "Si", "Mo", "Mo", "Mo", "Mo", "Mo", "Si", "Si", "Si", "Si", "Si", "Si", "Si", "Si", "Si", "Si"], "cartesian_positions_angstrom": [[-6.36, -6.177, -14.609], [-8.908, -6.181, -14.603], [-1.17, -1.552, -14.605], [-6.359, -1.558, -14.611], [-5.028, -3.866, -14.596], [-2.501, -3.868, -14.595], [-7.635, -3.867, -14.648], [-3.766, -6.157, -14.567], [-3.765, -1.578, -14.568], [-5.031, -8.515, -14.473], [-8.899, -10.824, -14.473], [-6.367, -10.828, -14.451], [-10.236, -8.515, -14.451], [-3.77, -10.83, -14.47], [-7.639, -8.511, -14.47], [-6.33, -3.867, -12.451], [-8.947, -3.867, -12.432], [-7.636, -6.056, -12.44], [-7.635, -1.678, -12.441], [-2.405, -6.135, -12.406], [-2.405, -1.601, -12.409], [-5.134, -1.616, -12.404], [-5.134, -6.118, -12.402], [-3.768, -3.867, -12.343], [-3.776, -8.328, -12.231], [-7.646, -11.016, -12.232], [-6.36, -8.346, -12.229], [-10.228, -10.999, -12.232], [-5.016, -11.009, -12.076], [-8.888, -8.333, -12.08], [-3.807, -1.875, -10.445], [-3.808, -5.852, -10.445], [-3.901, -9.825, -10.299], [-7.766, -9.516, -10.302], [-7.693, -5.1, -10.115], [-7.69, -2.634, -10.116], [-5.82, -9.61, -8.924], [-5.752, -5.729, -8.911], [-9.688, -9.732, -8.927], [-5.75, -2.006, -8.912], [-1.894, -5.748, -8.904], [-1.893, -1.988, -8.904], [-9.678, -7.744, -7.593], [-1.94, 0.007, -7.592], [-5.798, -7.689, -7.558], [-5.796, -0.045, -7.559], [-1.988, -3.868, -7.478], [-5.69, -3.867, -7.471], [-7.748, -7.732, -6.179], [-7.715, -3.869, -6.176], [-3.86, -7.727, -6.173], [-3.841, -3.869, -6.078], [-3.86, -0.012, -6.173], [-0.008, -0.006, -6.179], [-7.738, -5.804, -4.788], [-7.738, -1.935, -4.788], [-3.869, -5.804, -4.788], [-3.869, -1.935, -4.788], [-7.738, -9.673, -4.788], [-3.869, -9.673, -4.788], [-5.804, -9.673, -3.42], [-5.804, -5.804, -3.42], [-9.673, -9.673, -3.42], [-1.935, -5.804, -3.42], [-1.935, -1.935, -3.42], [-5.804, -1.935, -3.42], [-5.804, -7.738, -2.052], [-5.804, -3.869, -2.052], [-9.673, -7.738, -2.052], [-1.935, -3.869, -2.052], [-1.935, 0.0, -2.052], [-5.804, 0.0, -2.052], [-3.869, -11.608, -0.684], [-3.869, -7.738, -0.684], [-7.738, -11.608, -0.684], [-7.738, -7.738, -0.684], [-7.738, -3.869, -0.684], [-3.869, -3.869, -0.684], [-3.869, -9.673, 0.684], [-3.869, -5.804, 0.684], [-7.738, -9.673, 0.684], [-7.738, -5.804, 0.684], [-7.738, -1.935, 0.684], [-3.869, -1.935, 0.684], [-5.804, -1.935, 2.052], [-9.673, -9.673, 2.052], [-1.935, -1.935, 2.052], [-5.804, -9.673, 2.052], [-5.804, -5.804, 2.052], [-1.935, -5.804, 2.052], [-9.673, -11.608, 3.42], [-9.673, -7.738, 3.42], [-5.804, -11.608, 3.42], [-5.804, -7.738, 3.42], [-5.804, -3.869, 3.42], [-1.935, -3.869, 3.42], [-3.869, -3.869, 4.788], [-7.738, -11.608, 4.788], [-7.738, -3.869, 4.788], [-3.869, -11.608, 4.788], [-3.869, -7.738, 4.788], [-7.738, -7.738, 4.788], [-3.869, -1.936, 6.157], [-7.737, -9.672, 6.151], [-7.738, -1.929, 6.17], [-3.868, -9.672, 6.152], [-3.868, -5.808, 6.168], [-7.737, -5.801, 6.158], [-5.8, -9.669, 7.523], [-9.675, -9.67, 7.523], [-5.808, -5.809, 7.539], [-5.796, -1.923, 7.539], [-9.666, -5.809, 7.538], [-1.941, -1.923, 7.539], [-5.8, -3.866, 8.914], [-1.935, -3.866, 8.913], [-9.639, -7.748, 8.916], [-5.832, -7.747, 8.916], [-9.637, -11.59, 8.914], [-5.839, -11.589, 8.914], [-7.738, -0.078, 10.246], [-3.865, -7.62, 10.256], [-7.738, -4.144, 10.293], [-3.867, -3.577, 10.299], [-7.735, -8.112, 10.364], [-7.738, -11.223, 10.372], [-5.112, -9.617, 12.563], [-10.359, -9.621, 12.564], [-1.263, -2.64, 12.557], [-7.736, -9.627, 12.573], [-5.137, -4.996, 12.569], [-2.596, -5.0, 12.567], [-6.47, -2.644, 12.558], [-9.043, -7.263, 12.584], [-6.429, -7.267, 12.586], [-5.18, -0.369, 12.579], [-2.553, -0.372, 12.576], [-3.866, -2.647, 12.657], [-7.736, -4.989, 12.674], [-3.866, -7.294, 12.729], [-7.736, -0.334, 12.724], [-7.736, -7.318, 14.851], [-3.866, -0.319, 14.837], [-3.866, -9.616, 14.87], [-3.866, -4.964, 14.872], [-7.736, -2.668, 14.862], [-6.458, -9.618, 14.796], [-9.012, -9.617, 14.797], [-2.585, -2.663, 14.818], [-5.148, -2.662, 14.818], [-6.455, -4.977, 14.837], [-9.016, -4.975, 14.836], [-2.582, -7.298, 14.859], [-5.149, -7.297, 14.86], [-6.452, -0.333, 14.843], [-1.28, -0.331, 14.843], [-7.735, -9.614, 17.111], [-3.866, -7.286, 17.142], [-7.735, -4.992, 17.136], [-3.866, -2.655, 17.116], [-7.735, -0.335, 17.112], [-5.144, -9.611, 17.089], [-9.01, -7.292, 17.12], [-5.142, -4.98, 17.119], [-1.274, -2.66, 17.091], [-5.141, -0.332, 17.081], [-10.326, -9.614, 17.089], [-6.461, -7.294, 17.118], [-2.59, -4.983, 17.116], [-6.459, -2.664, 17.091], [-2.591, -0.334, 17.081], [-3.866, -0.333, 19.342], [-3.866, -9.595, 19.354], [-7.734, -7.293, 19.413], [-3.865, -4.981, 19.412], [-7.735, -2.681, 19.355], [-1.273, -0.332, 19.327], [-9.007, -9.61, 19.342], [-5.143, -7.293, 19.4], [-9.012, -4.98, 19.398], [-5.138, -2.662, 19.345], [-6.459, -0.334, 19.329], [-6.462, -9.611, 19.347], [-2.591, -7.294, 19.408], [-6.461, -4.982, 19.407], [-2.593, -2.665, 19.349]]}}, {"contact_face": "(110)", "contact_strains_percent": [2.8, -1.3], "area_angstrom2": 89.8, "formula": "Al54Mo30P54Si60", "electron_barrier_eV": 0.82, "hole_barrier_eV": 1.44, "interface_energy_J_per_m2": 1.94, "rough_electron_barriers_at_the_semiconductors_upper_and_lower_faces_from_the_field_in_its_middle_eV": [0.71, 0.92], "k_mesh": [4, 2, 1], "largest_force_eV_per_angstrom": 0.273, "relaxation_settled": true, "thickest_mixed_layer_angstrom": 0.0, "contact_atoms": 90, "contact_atoms_over_3.6_angstrom_from_the_semiconductors": 63, "structure_from_the_learned_potential": {"lattice_angstrom": [[-7.738, 0.0, 0.0], [-3.869, -11.608, 0.0], [-1.946, -1.947, 38.665]], "species": ["Si", "Si", "Si", "Si", "Si", "Si", "Si", "Si", "Si", "Si", "Mo", "Mo", "Mo", "Mo", "Mo", "Mo", "Mo", "Mo", "Si", "Si", "Si", "Si", "Mo", "Mo", "Si", "Si", "Si", "Si", "Si", "Si", "Al", "Al", "Al", "Al", "Al", "Al", "P", "P", "P", "P", "P", "P", "Al", "Al", "Al", "Al", "Al", "Al", "P", "P", "P", "P", "P", "P", "Al", "Al", "Al", "Al", "Al", "Al", "P", "P", "P", "P", "P", "P", "Al", "Al", "Al", "Al", "Al", "Al", "P", "P", "P", "P", "P", "P", "Al", "Al", "Al", "Al", "Al", "Al", "P", "P", "P", "P", "P", "P", "Al", "Al", "Al", "Al", "Al", "Al", "P", "P", "P", "P", "P", "P", "Al", "Al", "Al", "Al", "Al", "Al", "P", "P", "P", "P", "P", "P", "Al", "Al", "Al", "Al", "Al", "Al", "P", "P", "P", "P", "P", "P", "Al", "Al", "Al", "Al", "Al", "Al", "P", "P", "P", "P", "P", "P", "Si", "Si", "Mo", "Mo", "Si", "Si", "Mo", "Mo", "Si", "Si", "Si", "Si", "Si", "Si", "Mo", "Mo", "Mo", "Mo", "Mo", "Mo", "Si", "Si", "Si", "Si", "Si", "Si", "Si", "Si", "Si", "Si", "Si", "Si", "Si", "Si", "Si", "Mo", "Mo", "Mo", "Mo", "Mo", "Si", "Si", "Si", "Si", "Si", "Si", "Si", "Si", "Si", "Si", "Mo", "Mo", "Mo", "Mo", "Mo", "Si", "Si", "Si", "Si", "Si"], "cartesian_positions_angstrom": [[-9.03, -10.452, -16.068], [-6.439, -1.128, -16.068], [-6.439, -5.76, -16.052], [-9.031, -5.82, -16.053], [-1.295, -1.183, -16.046], [-6.437, -10.396, -16.045], [-5.159, -3.486, -16.041], [-10.31, -8.094, -16.042], [-2.576, -3.448, -16.023], [-5.156, -8.131, -16.022], [-3.866, -1.134, -16.068], [-3.867, -10.452, -16.068], [-7.734, -8.1, -16.053], [-3.866, -5.793, -16.048], [-7.737, -3.486, -16.053], [-1.93, -2.334, -13.873], [-5.804, -9.259, -13.872], [-5.803, 0.01, -13.859], [-0.677, 0.031, -13.856], [-3.187, -0.008, -13.855], [-8.38, -9.3, -13.856], [-7.089, -2.282, -13.853], [-5.799, -4.565, -13.832], [-9.674, -7.023, -13.83], [-3.21, -9.328, -13.844], [-4.52, -2.254, -13.841], [-8.397, -4.647, -13.821], [-7.071, -6.935, -13.816], [-3.173, -4.693, -13.807], [-4.558, -6.89, -13.806], [-7.288, -3.936, -11.61], [-8.187, -7.661, -11.611], [-11.072, -11.55, -11.586], [-4.404, -0.057, -11.585], [-4.396, -4.013, -11.591], [-3.335, -7.595, -11.592], [-7.769, -9.674, -10.35], [-7.706, -1.929, -10.346], [-3.82, -9.6, -10.335], [-3.917, -2.007, -10.334], [-7.738, -5.798, -10.205], [-3.869, -5.804, -10.162], [-5.799, -9.655, -8.979], [-1.939, -1.951, -8.977], [-9.661, -9.649, -8.878], [-5.813, -1.955, -8.876], [-5.814, -5.855, -8.829], [-1.925, -5.751, -8.83], [-1.934, 0.002, -7.613], [-9.672, -11.606, -7.533], [-5.811, -3.886, -7.507], [-9.665, -7.72, -7.508], [-5.808, -7.793, -7.511], [-1.931, -3.814, -7.511], [-7.738, -7.744, -6.139], [-7.738, -3.863, -6.139], [-3.866, -7.744, -6.147], [-3.872, -3.863, -6.146], [-3.853, 0.001, -6.173], [-0.014, -0.0, -6.174], [-7.738, -5.804, -4.788], [-7.738, -1.935, -4.788], [-3.869, -5.804, -4.788], [-3.869, -1.935, -4.788], [-7.738, -9.673, -4.788], [-3.869, -9.673, -4.788], [-5.804, -9.673, -3.42], [-5.804, -5.804, -3.42], [-9.673, -9.673, -3.42], [-1.935, -5.804, -3.42], [-1.935, -1.935, -3.42], [-5.804, -1.935, -3.42], [-5.804, -7.738, -2.052], [-5.804, -3.869, -2.052], [-9.673, -7.738, -2.052], [-1.935, -3.869, -2.052], [-1.935, 0.0, -2.052], [-5.804, 0.0, -2.052], [-3.869, -11.608, -0.684], [-3.869, -7.738, -0.684], [-7.738, -11.608, -0.684], [-7.738, -7.738, -0.684], [-7.738, -3.869, -0.684], [-3.869, -3.869, -0.684], [-3.869, -9.673, 0.684], [-3.869, -5.804, 0.684], [-7.738, -9.673, 0.684], [-7.738, -5.804, 0.684], [-7.738, -1.935, 0.684], [-3.869, -1.935, 0.684], [-5.804, -1.935, 2.052], [-9.673, -9.673, 2.052], [-1.935, -1.935, 2.052], [-5.804, -9.673, 2.052], [-5.804, -5.804, 2.052], [-1.935, -5.804, 2.052], [-9.673, -11.608, 3.42], [-9.673, -7.738, 3.42], [-5.804, -11.608, 3.42], [-5.804, -7.738, 3.42], [-5.804, -3.869, 3.42], [-1.935, -3.869, 3.42], [-3.869, -3.869, 4.788], [-7.738, -11.608, 4.788], [-7.738, -3.869, 4.788], [-3.869, -11.608, 4.788], [-3.869, -7.738, 4.788], [-7.738, -7.738, 4.788], [-3.87, -1.935, 6.148], [-7.726, -9.673, 6.183], [-7.739, -1.935, 6.13], [-3.891, -9.674, 6.177], [-3.882, -5.804, 6.181], [-7.717, -5.804, 6.177], [-1.923, -1.895, 7.48], [-5.816, -1.976, 7.48], [-9.665, -5.796, 7.508], [-9.682, -9.683, 7.51], [-5.802, -5.817, 7.585], [-5.805, -9.661, 7.588], [-1.898, -3.813, 8.828], [-5.839, -0.06, 8.829], [-9.673, -7.739, 8.87], [-5.797, -3.844, 8.95], [-1.942, -0.028, 8.952], [-5.805, -7.738, 9.026], [-3.788, -3.779, 10.214], [-3.95, -0.09, 10.217], [-7.771, -3.851, 10.27], [-7.704, -0.03, 10.272], [-3.794, -7.683, 10.331], [-7.814, -7.794, 10.33], [-3.556, -5.647, 11.576], [-8.054, -9.826, 11.575], [-3.599, -9.689, 11.611], [-8.012, -5.792, 11.619], [-7.733, -1.942, 11.787], [-3.873, -1.936, 11.795], [-7.003, -10.073, 13.519], [-4.609, -5.39, 13.519], [-9.682, -10.023, 13.56], [-1.932, -5.447, 13.562], [-4.604, -10.078, 13.556], [-7.009, -5.387, 13.561], [-5.803, -2.962, 13.598], [-1.94, -0.9, 13.6], [-4.589, -0.653, 13.67], [-3.151, -3.204, 13.674], [-8.372, -7.75, 13.689], [-3.241, -7.715, 13.692], [-8.393, -3.19, 13.7], [-7.087, -0.669, 13.703], [-5.806, -7.734, 13.742], [-7.745, -1.933, 15.82], [-3.874, -8.927, 15.837], [-7.745, -6.546, 15.839], [-3.883, -4.261, 15.845], [-7.736, -11.211, 15.847], [-5.164, -1.956, 15.83], [-2.582, -1.901, 15.832], [-5.18, -11.255, 15.83], [-9.046, -8.928, 15.842], [-6.437, -4.21, 15.832], [-2.57, -6.54, 15.843], [-5.165, -6.586, 15.851], [-6.452, -8.879, 15.851], [-9.052, -4.3, 15.878], [-10.303, -11.167, 15.879], [-4.514, -5.39, 18.104], [-8.38, -7.711, 18.098], [-4.508, -0.744, 18.096], [-4.518, -10.035, 18.101], [-8.385, -3.069, 18.105], [-5.811, -7.738, 18.09], [-9.679, -10.058, 18.1], [-5.814, -3.093, 18.089], [-1.94, -0.775, 18.09], [-1.944, -5.417, 18.101], [-3.242, -3.114, 18.096], [-7.102, -5.432, 18.103], [-7.105, -10.076, 18.105], [-3.239, -7.756, 18.099], [-7.104, -0.791, 18.107], [-6.45, -4.235, 20.349], [-2.582, -6.556, 20.356], [-10.317, -11.194, 20.352], [-6.449, -8.875, 20.359], [-2.582, -1.912, 20.349], [-7.744, -6.577, 20.349], [-3.881, -8.9, 20.348], [-7.747, -1.935, 20.342], [-7.745, -11.218, 20.354], [-3.88, -4.259, 20.353], [-5.169, -1.95, 20.349], [-9.043, -4.275, 20.352], [-9.039, -8.913, 20.357], [-5.172, -6.594, 20.358], [-5.172, -11.234, 20.35]]}, "structure_relaxed_in_r2scan": {"lattice_angstrom": [[-7.738, 0.0, 0.0], [-3.869, -11.608, 0.0], [-1.94, -1.936, 38.667]], "species": ["Si", "Si", "Si", "Si", "Si", "Si", "Si", "Si", "Si", "Si", "Mo", "Mo", "Mo", "Mo", "Mo", "Mo", "Mo", "Mo", "Si", "Si", "Si", "Si", "Mo", "Mo", "Si", "Si", "Si", "Si", "Si", "Si", "Al", "Al", "Al", "Al", "Al", "Al", "P", "P", "P", "P", "P", "P", "Al", "Al", "Al", "Al", "Al", "Al", "P", "P", "P", "P", "P", "P", "Al", "Al", "Al", "Al", "Al", "Al", "P", "P", "P", "P", "P", "P", "Al", "Al", "Al", "Al", "Al", "Al", "P", "P", "P", "P", "P", "P", "Al", "Al", "Al", "Al", "Al", "Al", "P", "P", "P", "P", "P", "P", "Al", "Al", "Al", "Al", "Al", "Al", "P", "P", "P", "P", "P", "P", "Al", "Al", "Al", "Al", "Al", "Al", "P", "P", "P", "P", "P", "P", "Al", "Al", "Al", "Al", "Al", "Al", "P", "P", "P", "P", "P", "P", "Al", "Al", "Al", "Al", "Al", "Al", "P", "P", "P", "P", "P", "P", "Si", "Si", "Mo", "Mo", "Si", "Si", "Mo", "Mo", "Si", "Si", "Si", "Si", "Si", "Si", "Mo", "Mo", "Mo", "Mo", "Mo", "Mo", "Si", "Si", "Si", "Si", "Si", "Si", "Si", "Si", "Si", "Si", "Si", "Si", "Si", "Si", "Si", "Mo", "Mo", "Mo", "Mo", "Mo", "Si", "Si", "Si", "Si", "Si", "Si", "Si", "Si", "Si", "Si", "Mo", "Mo", "Mo", "Mo", "Mo", "Si", "Si", "Si", "Si", "Si"], "cartesian_positions_angstrom": [[-9.03, -10.452, -16.063], [-6.445, -1.152, -16.063], [-6.445, -5.784, -16.043], [-9.031, -5.82, -16.042], [-1.294, -1.186, -16.046], [-6.443, -10.418, -16.046], [-5.165, -3.486, -16.018], [-10.31, -8.118, -16.017], [-2.592, -3.465, -16.01], [-5.145, -8.139, -16.009], [-3.87, -1.144, -16.081], [-3.867, -10.46, -16.08], [-7.727, -8.118, -16.074], [-3.869, -5.802, -16.025], [-7.748, -3.486, -16.074], [-1.936, -2.329, -13.88], [-5.801, -9.275, -13.88], [-5.803, 0.001, -13.885], [-0.68, 0.036, -13.847], [-3.188, -0.032, -13.847], [-8.355, -9.31, -13.859], [-7.12, -2.295, -13.859], [-5.816, -4.566, -13.847], [-9.66, -7.039, -13.846], [-3.21, -9.334, -13.827], [-4.526, -2.271, -13.827], [-8.399, -4.637, -13.829], [-7.078, -6.968, -13.829], [-3.149, -4.708, -13.728], [-4.588, -6.896, -13.728], [-7.267, -3.911, -11.641], [-8.21, -7.697, -11.641], [-11.078, -11.503, -11.616], [-4.398, -0.106, -11.616], [-4.361, -4.03, -11.612], [-3.379, -7.581, -11.613], [-7.777, -9.699, -10.362], [-7.7, -1.911, -10.362], [-3.821, -9.582, -10.32], [-3.918, -2.028, -10.321], [-7.738, -5.805, -10.244], [-3.87, -5.806, -10.135], [-5.811, -9.66, -8.992], [-1.928, -1.949, -8.993], [-9.659, -9.651, -8.884], [-5.818, -1.958, -8.884], [-5.83, -5.859, -8.846], [-1.909, -5.75, -8.847], [-1.935, -0.001, -7.613], [-9.673, -11.608, -7.535], [-5.819, -3.889, -7.513], [-9.658, -7.72, -7.513], [-5.814, -7.794, -7.516], [-1.925, -3.814, -7.517], [-7.738, -7.745, -6.147], [-7.739, -3.863, -6.147], [-3.866, -7.744, -6.162], [-3.872, -3.864, -6.162], [-3.854, 0.0, -6.182], [-0.015, -0.0, -6.182], [-7.738, -5.804, -4.788], [-7.738, -1.935, -4.788], [-3.869, -5.804, -4.788], [-3.869, -1.935, -4.788], [-7.738, -9.673, -4.788], [-3.869, -9.673, -4.788], [-5.804, -9.673, -3.42], [-5.804, -5.804, -3.42], [-9.673, -9.673, -3.42], [-1.935, -5.804, -3.42], [-1.935, -1.935, -3.42], [-5.804, -1.935, -3.42], [-5.804, -7.738, -2.052], [-5.804, -3.869, -2.052], [-9.673, -7.738, -2.052], [-1.935, -3.869, -2.052], [-1.935, 0.0, -2.052], [-5.804, 0.0, -2.052], [-3.869, -11.608, -0.684], [-3.869, -7.738, -0.684], [-7.738, -11.608, -0.684], [-7.738, -7.738, -0.684], [-7.738, -3.869, -0.684], [-3.869, -3.869, -0.684], [-3.869, -9.673, 0.684], [-3.869, -5.804, 0.684], [-7.738, -9.673, 0.684], [-7.738, -5.804, 0.684], [-7.738, -1.935, 0.684], [-3.869, -1.935, 0.684], [-5.804, -1.935, 2.052], [-9.673, -9.673, 2.052], [-1.935, -1.935, 2.052], [-5.804, -9.673, 2.052], [-5.804, -5.804, 2.052], [-1.935, -5.804, 2.052], [-9.673, -11.608, 3.42], [-9.673, -7.738, 3.42], [-5.804, -11.608, 3.42], [-5.804, -7.738, 3.42], [-5.804, -3.869, 3.42], [-1.935, -3.869, 3.42], [-3.869, -3.869, 4.788], [-7.738, -11.608, 4.788], [-7.738, -3.869, 4.788], [-3.869, -11.608, 4.788], [-3.869, -7.738, 4.788], [-7.738, -7.738, 4.788], [-3.87, -1.934, 6.146], [-7.72, -9.675, 6.178], [-7.74, -1.934, 6.132], [-3.889, -9.676, 6.173], [-3.89, -5.801, 6.178], [-7.721, -5.8, 6.173], [-1.927, -1.898, 7.492], [-5.814, -1.973, 7.492], [-9.672, -5.795, 7.515], [-9.677, -9.683, 7.516], [-5.81, -5.811, 7.593], [-5.801, -9.667, 7.593], [-1.922, -3.81, 8.844], [-5.821, -0.061, 8.844], [-9.675, -7.738, 8.865], [-5.818, -3.837, 8.962], [-1.925, -0.033, 8.961], [-5.806, -7.739, 9.006], [-3.818, -3.799, 10.238], [-3.925, -0.072, 10.239], [-7.795, -3.84, 10.297], [-7.686, -0.032, 10.297], [-3.814, -7.7, 10.324], [-7.799, -7.779, 10.325], [-3.572, -5.689, 11.569], [-8.044, -9.789, 11.569], [-3.595, -9.687, 11.578], [-8.02, -5.792, 11.579], [-7.742, -1.936, 11.816], [-3.874, -1.935, 11.848], [-6.98, -10.091, 13.49], [-4.637, -5.385, 13.49], [-9.691, -10.028, 13.58], [-1.926, -5.449, 13.58], [-4.61, -10.061, 13.52], [-7.007, -5.415, 13.521], [-5.824, -2.964, 13.622], [-1.924, -0.905, 13.622], [-4.636, -0.657, 13.664], [-3.111, -3.212, 13.664], [-8.398, -7.751, 13.683], [-3.219, -7.726, 13.683], [-8.39, -3.206, 13.718], [-7.096, -0.663, 13.718], [-5.808, -7.738, 13.744], [-7.743, -1.934, 15.844], [-3.873, -8.922, 15.85], [-7.744, -6.554, 15.85], [-3.88, -4.262, 15.848], [-7.737, -11.214, 15.848], [-5.166, -1.955, 15.815], [-2.582, -1.914, 15.814], [-5.183, -11.254, 15.823], [-9.051, -8.928, 15.823], [-6.434, -4.222, 15.824], [-2.566, -6.548, 15.823], [-5.163, -6.596, 15.838], [-6.455, -8.88, 15.838], [-9.056, -4.305, 15.875], [-10.3, -11.171, 15.874], [-4.518, -5.402, 18.107], [-8.38, -7.715, 18.092], [-4.508, -0.752, 18.088], [-4.515, -10.04, 18.103], [-8.388, -3.076, 18.102], [-5.809, -7.738, 18.108], [-9.671, -10.058, 18.111], [-5.812, -3.095, 18.099], [-1.937, -0.773, 18.099], [-1.946, -5.419, 18.11], [-3.24, -3.116, 18.088], [-7.103, -5.436, 18.103], [-7.1, -10.074, 18.107], [-3.238, -7.761, 18.092], [-7.099, -0.792, 18.102], [-6.451, -4.243, 20.351], [-2.586, -6.566, 20.359], [-10.317, -11.199, 20.352], [-6.448, -8.882, 20.372], [-2.582, -1.92, 20.35], [-7.742, -6.578, 20.358], [-3.876, -8.899, 20.358], [-7.744, -1.934, 20.344], [-7.74, -11.219, 20.357], [-3.878, -4.257, 20.357], [-5.166, -1.948, 20.35], [-9.039, -4.277, 20.352], [-9.032, -8.911, 20.359], [-5.17, -6.594, 20.372], [-5.166, -11.233, 20.351]]}}], "run_times": ["structure search with the learned potential PET-MAD, 4 runs (154 to 198 atoms): 563 to 880 s each on 16 vCPUs (AMD EPYC, Intel Xeon).", "r²SCAN relaxation in our DFT code, 2 runs (186 to 198 atoms): 201 to 296 s each on 16 vCPUs (AMD EPYC).", "r²SCAN single point in our DFT code (186 atoms): 315 s on 16 vCPUs (AMD EPYC).", "r²SCAN single point in our DFT code (198 atoms): 102 s on 16 vCPUs (AMD EPYC)."]}